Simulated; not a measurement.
{"formula": "TlPuBr4", "space_group": "C2/m", "property": "electric field gradients and quadrupole couplings", "method": {"name": "r²SCAN+rVV10", "program": "dft", "known_error": "In our tests on 74 crystals, none a known magnet or with a U, 83 quadrupole couplings lay typically 10% from the measured ones, but small ones can be far off, and in four salts with nearly degenerate d orbitals Fe's Mössbauer splittings were mostly 1.6 to 3 times too large."}, "notes": ["The gradients are for atoms at rest. Vzz is the tensor's principal value of largest size. A coupling is the size of eQVzz/h, for the isotope's tabulated quadrupole moment Q (Stone, IAEA, INDC(NDS)-0833, 2021). A site's number counts its element's sites in the structure's order.", "Spin–orbit coupling is left out, which can move the gradients at and beside Tl and Pu. In our tests it moved some heavy elements' by next to nothing, and Bi's in Bi₂Se₃ by over half.", "We haven't compared a gradient at Tl with measurement, so the known error doesn't cover it.", "The gradients are those of the magnetic state, whose order, uneven filling of the orbitals or slight distortion can give a site a gradient or an asymmetry that the structure's symmetry forbids. Where it makes a site's atoms differ, the largest is given. An NQR line leaves out the hyperfine field of that order, which would split it.", "The remaining notes are on the crystal's structure and ground state.", "A partly filled 5f shell has several states in r²SCAN, and a calculation can end in one that is up to 0.1 eV per atom above the lowest, with another gap and another ranking of the magnetic orders.", "r²SCAN puts the filled 5f levels of plutonium too high and the empty ones too low, so the real gap may be much wider than r²SCAN's, as it was by 1.5 to 2 eV in our tests of three dioxides.", "With spin–orbit coupling a gap in r²SCAN+rVV10 is usually too narrow, so it needn't be nearer the real one than the gap without.", "r²SCAN+rVV10 can choose the wrong magnetic order, or give one to a crystal that really has none."], "caution": "Some of these results are doubtful; see the notes after them.", "structure": {"cell": {"a": 11.842, "b": 4.483, "c": 8.395, "beta": 105.65}, "sites": [["Tl", "2a", 0, 0, 0], ["Pu", "2d", 0, 0.5, 0.5], ["Br", "4i", 0.127, 0, 0.4075], ["Br", "4i", 0.3612, 0, 0.1686]], "relaxed_in": "r²SCAN+rVV10", "starting_structure": "a calculated one from the Alexandria database"}, "values": {"sites": {"Tl": {"Vzz_1e21_V_per_m2": 8.26, "asymmetry": 0.72}, "Pu": {"Vzz_1e21_V_per_m2": null}, "Br1": {"Vzz_1e21_V_per_m2": -6.87, "asymmetry": 0.58, "Vzz_axis": "at 81° to its shortest bond (to Pu)", "isotope": "79Br", "quadrupole_coupling_size_MHz": 51.3, "highest_NQR_line_MHz": 27.1}, "Br2": {"Vzz_1e21_V_per_m2": 6.01, "asymmetry": 0.66, "Vzz_axis": "at 15° to its shortest bond (to Pu)", "isotope": "79Br", "quadrupole_coupling_size_MHz": 44.9, "highest_NQR_line_MHz": 24.0}}}, "ground_state": {"method": "r²SCAN+rVV10", "program": "dft", "energy_above_hull_meV_per_atom": 75, "magnetic_order": "ferromagnetic", "kind_of_order_is_decided_in_this_method": false}, "notes_on_the_results": {"notes": ["In 10²¹ V/m², Vzz comes out as +30.7 (asymmetry 0.85) at Pu. That isn't given as a value, since the f shell may be partly filled, and this calculation can't be relied on for which of its orbitals are filled.", "By Löwdin's projections, Br1's p orbital along the axis of Vzz holds 1.80 electrons, and the two across it 1.74 each on average; Br2's p orbital along the axis of Vzz holds 1.73 electrons, and the two across it 1.80 each on average. These counts move charge from anions to cations, so they compare only between sites with like neighbours, and to about 0.03 electron. In our tests an imbalance of under 0.2 electron followed the gradient poorly.", "Where the asymmetry is near 1, Vzz's sign and axis say little.", "The remaining notes are on the crystal's structure and ground state.", "The ground state's moments on plutonium are the spins alone, without the orbital moments that spin–orbit coupling brings. The real moments on plutonium, and their order, may be quite different, or they may vanish.", "The magnetic order is undecided, since the lowest states are too close to rank with confidence.", "The gap depends on the order: in r²SCAN+rVV10 and on the same k-points, another state, with opposed spins and no net moment, has a gap that is 0.18 eV wider."]}, "run_times": {"this_property": ["r²SCAN+rVV10 single point with electric field gradients (6 atoms, 240 k-points, spin-polarised): 29 s on 16 vCPUs (Intel Xeon).", "r²SCAN+rVV10 single point (6 atoms, 240 k-points, spin-polarised): 31 s on 16 vCPUs (Intel Xeon).", "Together these used 16 vCPU-minutes."]}}